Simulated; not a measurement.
{"formula": "NaCaLaF6", "space_group": "P3", "property": "relaxed structure and formation energy", "method": {"name": "r²SCAN", "program": "dft", "known_error": "On oxides and halides in our tests, it missed measured formation enthalpies by 0.07 eV per atom and volumes by 1% on average. Its competing phases and elements may have used any of our builds. Put on one zero, their energies agreed within 0.13 meV per atom in nine of ten, but about one magnetic run in fifty ended in another state."}, "notes": ["A learned potential took the relaxation's first steps, and DFT finished it. No distortion of lower symmetry was looked for, except any that an order of spins or orbitals brings, so the crystal may be unstable against one.", "The hull is built from a list of measured and predicted phases of these elements, in the same method. Most of those were relaxed by a learned potential and then loosely by DFT, which in a few left the potential's cell as it was.", "A label such as F1 counts that element's sites, in the structure's order.", "The formation energy is relative to bcc Na, fcc Ca, double hcp La and F₂ molecules.", "Our list of phases has no other structure of this formula, so none was compared.", "The relaxed crystal is itself among the listed phases, one from the Materials Project.", "The gap of a halide in r²SCAN is typically 25 to 35% too narrow, by our tests."], "values": {"formation_energy_eV_per_atom": -4.074, "energy_above_hull_meV_per_atom": 1, "cohesive_energy_eV_per_atom": 5.45, "band_gap_eV": 7.45, "gap_is_direct": false, "least_direct_gap_eV": 7.46, "density_g_per_cm3": 4.4, "volume_Å3_per_atom": 13.26, "magnetic_order": "none", "dimensions_of_bonding": 3, "is_polar": true, "nearest_neighbours_Å": {"Na–F": 2.31, "Ca–F": 2.35, "La–F": 2.41}, "neighbours": {"Na": "6 F (3 at 2.31 and 3 at 2.34 Å)", "Ca": "9 F (3 at 2.35, 3 at 2.46 and 3 at 2.49 Å) [CaF₉ tricapped trigonal prism]", "La": "9 F (3 at 2.41, 3 at 2.47 and 3 at 2.49 Å) [LaF₉ tricapped trigonal prism]", "F1": "1 Na at 2.34 Å, 1 La at 2.41 Å and 2 Ca at 2.46 and 2.49 Å", "F2": "1 Na at 2.31 Å, 1 Ca at 2.35 Å and 2 La at 2.47 and 2.49 Å"}, "shortest_distances_of_other_pairs_Å": {"Na–Ca": 3.61, "Na–La": 3.65, "Na–Na": 3.76, "Ca–Ca": 3.76, "La–La": 3.76, "Ca–La": 3.94}, "lowest_mixture_of_other_formulas": [{"formula": "LaF3", "space_group": "P-3c1", "share_of_atoms": 0.444, "formation_energy_eV_per_atom": -4.508, "structure_is_from": "the Materials Project"}, {"formula": "CaF2", "space_group": "Fm-3m", "share_of_atoms": 0.333, "formation_energy_eV_per_atom": -4.245, "structure_is_from": "the Materials Project"}, {"formula": "NaF", "space_group": "Fm-3m", "share_of_atoms": 0.222, "formation_energy_eV_per_atom": -2.951, "structure_is_from": "the Materials Project"}], "energy_above_that_mixture_meV_per_atom": 1}, "structure": {"cell": {"a": 6.055, "c": 3.758}, "sites": [["Na", "1a", 0, 0, 0], ["Ca", "1b", "1/3", "2/3", 0.2364], ["La", "1c", "2/3", "1/3", 0.7195], ["F", "3d", 0.0871, 0.7022, 0.7325], ["F", "3d", 0.3886, 0.0794, 0.2222]], "relaxed_in": "r²SCAN", "before_relaxation": {"source": "a calculated one from the Materials Project", "space_group": "P3", "cell": {"a": 6.168, "c": 3.788}, "sites": [["Na", "1a", 0, 0, 0], ["Ca", "1b", "1/3", "2/3", 0.253], ["La", "1c", "2/3", "1/3", 0.7383], ["F", "3d", 0.083, 0.6955, 0.7499], ["F", "3d", 0.3889, 0.0809, 0.241]]}}, "notes_on_the_results": {"notes": ["Through its 6 F, Na shares edges with 3 Ca and 3 La, and corners with 3 Ca and 3 La. Through its 9 F, Ca shares faces with 2 Ca, edges with 3 Na and 6 La, and corners with 3 Na. Through its 9 F, La shares faces with 2 La, edges with 3 Na and 6 Ca, and corners with 3 Na.", "No moments survive from a start with parallel spins.", "The band gap is indirect, from a point near k = (0.5, 0, 0.41) to A. The least direct gap lies at L. Here k is in the reciprocal axes of the conventional cell."]}, "run_times": {"relaxation_and_ground_state": ["r²SCAN single point, 2 runs (9 atoms): 8 s (72 k-points, spin-polarised) and 13 s (288 k-points) on 4 vCPUs (Intel Xeon 6975P-C).", "r²SCAN relaxation (9 atoms, 72 k-points, 5 steps): 6 s on 4 vCPUs (AMD EPYC).", "r²SCAN single point with band energies, 2 runs (9 atoms, 72 k-points): 11 s (bands at 91 k-points) and 14 s (bands at 122 k-points) on 4 vCPUs (AMD EPYC).", "Together these used 3.5 vCPU-minutes."]}}